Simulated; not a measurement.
{"formula": "C10H8N2O2", "space_group": "Pc", "property": "orbital make-up of the electronic states", "method": {"name": "r²SCAN+rVV10, with Löwdin's projections of the states", "program": "our DFT code", "known_error": "In our tests on 61 crystals, our DFT code and VASP agreed within 0.05 eV on a centre and 1 point on a share nine times in ten, but another choice of orbitals often changes a share by 10 to 60% of itself, and typically moves a centre by 0.1 eV, or by 0.3 for an early metal's d and 0.7 for a metal's p."}, "notes": ["Our DFT code projects the states on free atoms' orbitals, made orthogonal by Löwdin's method, and our own script averages over energy, so counts and shares are approximate.", "A shell's centre is the mean energy of the middle 80% of its filled states, over all its element's atoms, and its marks are the means around their 10% and 90% points. Its count includes its share of the bonds, so a formally empty shell has one too.", "Energies are from the valence-band top, and states are counted down to −12 eV. A shell may have gaps between its marks, so its centre is a mean and needn't be a level. Weight in a distant band can pull a mark far out, and the centre too.", "The shares of the highest filled and the lowest empty state are means over any states that are degenerate with them. Those within 0.3 eV can differ, since a flatter band nearby can outweigh that state.", "The rest of the states lies in shells that aren't named, such as most elements' outer s, or in no orbital, as between the atoms.", "The remaining notes are on the crystal's structure and ground state.", "In a crystal of molecules, the gap in r²SCAN+rVV10 was typically 35 to 45% narrower than by G₀W₀ in our tests."], "caution": "Some of these results are doubtful; see the notes after them.", "values": {"filled_shells": {"C 2p": {"electrons_per_atom": 2.7, "centre_eV": -4.94, "lower_mark_eV": -9.7, "upper_mark_eV": -0.7}, "H 1s": {"electrons_per_atom": 0.7, "centre_eV": -6.35, "lower_mark_eV": -10.0, "upper_mark_eV": -3.4}, "O 2p": {"electrons_per_atom": 4.7, "centre_eV": -3.69, "lower_mark_eV": -8.1, "upper_mark_eV": -0.8}, "N 2p": {"electrons_per_atom": 3.4, "centre_eV": -5.01, "lower_mark_eV": -10.4, "upper_mark_eV": -1.3}}, "shares_within_0.3_eV_of_the_valence_band_top_percent": {"C 2p": 84, "N 2p": 11, "O 2p": 4, "the rest": 1}, "shares_within_0.3_eV_of_the_conduction_band_bottom_percent": {"C 2p": 80, "O 2p": 12, "N 2p": 3, "H 1s": 1, "the rest": 4}, "shares_of_the_highest_filled_state_percent": {"C 2p": 94, "N 2p": 5, "O 2p": 1, "the rest": 1}, "shares_of_the_lowest_empty_state_percent": {"C 2p": 80, "O 2p": 12, "N 2p": 3, "the rest": 4}}, "structure": {"cell": {"a": 3.896, "b": 6.602, "c": 15.661, "beta": 101.76}, "sites": [["C", "2a", 0, 0.0482, 0], ["C", "2a", 0.0077, 0.0429, 0.4201], ["C", "2a", 0.1304, 0.0681, 0.8497], ["C", "2a", 0.4437, 0.4021, 0.1919], ["C", "2a", 0.5456, 0.2777, 0.6857], ["C", "2a", 0.5745, 0.432, 0.1185], ["C", "2a", 0.7712, 0.2578, 0.5498], ["C", "2a", 0.7802, 0.3514, 0.4704], ["C", "2a", 0.8873, 0.0584, 0.5652], ["C", "2a", 0.9013, 0.2441, 0.4065], ["H", "2a", 0.0876, 0.2033, 0.0111], ["H", "2a", 0.2936, 0.3268, 0.8154], ["H", "2a", 0.3613, 0.2633, 0.2181], ["H", "2a", 0.5584, 0.1181, 0.6996], ["H", "2a", 0.631, 0.3284, 0.0702], ["H", "2a", 0.6858, 0.5047, 0.4571], ["H", "2a", 0.8963, 0.0111, 0.1282], ["H", "2a", 0.9105, 0.3156, 0.3447], ["O", "2a", 0.1455, 0.012, 0.28], ["O", "2a", 0.2179, 0.2588, 0.8684], ["N", "2a", 0.4261, 0.4147, 0.7331], ["N", "2a", 0.6412, 0.3627, 0.615]], "relaxed_in": "r²SCAN+rVV10", "starting_structure": "a measured one from the Crystallography Open Database"}, "ground_state": {"method": "r²SCAN+rVV10", "program": "our DFT code", "energy_above_hull_meV_per_atom": 205, "magnetic_order": "none"}, "notes_on_the_results": {"notes": ["What a shell has below the lowest energy that is counted, as in the 2s bands of N, O and F, is left out, so its count can be short. That limit may run through a band here, so the marks and centres of N 2p may depend on it.", "The remaining notes are on the crystal's structure and ground state.", "Its volume ends 7% smaller than in the measured structure from which it began. The calculation leaves out thermal and zero-point expansion."]}, "run_times": {"this_property": ["Our DFT code, r²SCAN+rVV10 single point with density of states (44 atoms, 84 k-points, 504-point k-mesh for the density of states): 4.1 min on 16 vCPUs (Intel Xeon)."]}}